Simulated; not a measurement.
{"formula": "Sr2YTaO6", "space_group": "I4/m", "property": "Seebeck coefficient against doping and temperature", "of": {"carriers": "holes"}, "method": {"name": "Boltzmann equation at a constant relaxation time, on r²SCAN's bands with spin–orbit coupling", "program": "The DFT code and BoltzTraP2 26.3.1", "known_error": "In our only tests with gaps over 1 eV in r²SCAN, on three oxides and TiCoSb, whose gaps reach 2.2 eV, it fell short of all 14 measured coefficients, typically by a third."}, "notes": ["BoltzTraP2 interpolated the bands from 352 k-points that symmetry leaves distinct, and misses further points near the edges by about 2 meV.", "Each mass is that of one parabolic band with as many holes and the same conductivity or Seebeck coefficient.", "The values without an axis are for grains of all orientations side by side.", "While one sign of carrier conducts, the coefficient depends on how the relaxation time changes with energy, and not on its length. The second set of values has scattering in proportion to the density of states, which in doped crystals missed measurements by more, nearly always falling short, and sometimes had the wrong sign.", "Doping only moves the Fermi level in the static crystal's bands, which is crude at 10²¹ per cm³. Phonon drag and polarons are left out, and whether the crystal can be so doped or so heated isn't calculated.", "The remaining notes are on the crystal's structure and ground state.", "A real form can lie above another if it is made at high pressure or temperature. DFT can also misrank two forms, as r²SCAN puts rutile above anatase, and hcp Co above bcc.", "In a wide-gap oxide of Ti, V, Nb, Ta, Mo or W, the gap in r²SCAN is typically 0 to 15% below the measured edge of absorption, by our tests."], "caution": "Some of these results are doubtful; see the notes after them.", "values": {"net_doping_per_cm3": [1e+18, 1e+19, 1e+20, 1e+21], "seebeck_coefficient_microvolt_per_K": {"300 K": [826, 628, 429, 230], "600 K": [877, 678, 480, 281], "900 K": [913, 715, 516, 318]}, "seebeck_coefficient_with_scattering_by_density_of_states_microvolt_per_K": {"300 K": [818, 620, 421, 224], "600 K": [880, 682, 484, 286], "900 K": [917, 719, 520, 322]}, "seebeck_coefficient_by_axis_microvolt_per_K": {"a": {"300 K": [821, 622, 424, 224], "600 K": [868, 670, 471, 272], "900 K": [904, 706, 507, 309]}, "c": {"300 K": [858, 660, 462, 262], "600 K": [912, 714, 516, 317], "900 K": [943, 745, 547, 348]}}, "conductivity_over_relaxation_time_1e18_per_ohm_m_s": {"300 K": [0.0082, 0.082, 0.82, 8.0], "600 K": [0.0066, 0.066, 0.66, 6.4], "900 K": [0.0058, 0.058, 0.57, 5.7]}, "conductivity_over_relaxation_time_by_axis_1e18_per_ohm_m_s": {"a": {"300 K": [0.011, 0.11, 1.1, 10], "600 K": [0.0079, 0.079, 0.79, 7.7], "900 K": [0.0067, 0.067, 0.67, 6.5]}, "c": {"300 K": [0.0036, 0.036, 0.36, 3.7], "600 K": [0.0038, 0.038, 0.38, 3.9], "900 K": [0.0039, 0.039, 0.39, 3.9]}}, "fermi_level_below_the_valence_band_top_eV": {"300 K": [-0.2, -0.14, -0.08, -0.01], "600 K": [-0.44, -0.32, -0.2, -0.07], "900 K": [-0.69, -0.51, -0.33, -0.15]}, "conductivity_mass_in_electron_masses": {"300 K": [3.4, 3.4, 3.4, 3.5], "600 K": [4.3, 4.3, 4.3, 4.4], "900 K": [4.9, 4.9, 4.9, 5.0]}, "seebeck_mass_in_electron_masses": {"300 K": [13, 13, 13, 12], "600 K": [9.7, 9.7, 9.7, 9.4], "900 K": [8.6, 8.6, 8.6, 8.5]}, "highest_power_factor_over_relaxation_time_1e10_W_per_m_K2_s": {"300 K": 42, "600 K": 51, "900 K": 57}, "doping_at_that_power_factor_per_cm3": {"300 K": 1e+21, "600 K": 1e+21, "900 K": 1e+21}, "seebeck_coefficient_at_that_power_factor_microvolt_per_K": {"300 K": 230, "600 K": 281, "900 K": 318}, "gap_of_these_bands_eV": 4.35}, "structure": {"cell": {"a": 5.795, "c": 8.411}, "sites": [["Sr", "4d", 0, 0.5, 0.25], ["Y", "2a", 0, 0, 0], ["Ta", "2b", 0, 0, 0.5], ["O", "4e", 0, 0, 0.2633], ["O", "8h", 0.2029, 0.3278, 0]], "relaxed_in": "r²SCAN", "starting_structure": "a calculated one from the Materials Project"}, "ground_state": {"method": "r²SCAN", "program": "dft", "energy_above_hull_meV_per_atom": 16, "magnetic_order": "none"}, "notes_on_the_results": {"notes": ["The bands have a gap of 4.35 eV, against a gap of 4.44 eV without spin–orbit coupling.", "Within 0.3 eV of their top, the valence bands have maxima at the zone-boundary point k = (0.5, 0, 0.5) (2 valleys), at the zone-boundary point k = (0.5, 0.5, 0) (2 valleys, 0.01 eV lower), at Γ (one valley, 0.01 eV lower), at a point near k = (0.14, 0.29, 0) (4 valleys, 0.06 eV lower) and further off at other points. Here k is in the reciprocal axes of the conventional cell. Valleys with a barrier of under 15 meV between them count as one.", "The highest power factor is sought among the dopings of 10¹⁷ to 10²¹ per cm³ that give the coefficient the carriers' own sign, and leave the Fermi level within 0.5 eV of the gap. At 300, 600 and 900 K it is still rising at one of those limits.", "The remaining notes are on the crystal's structure and ground state.", "The crystal lies 16 meV per atom above another structure of this formula, a measured one (COD 2100266) in space group P2_1/c."]}, "run_times": {"this_property": ["r²SCAN+SOC single point with band energies, 3 runs (10 atoms, 4×4×4 k-mesh): from 9 s (bands at 48 k-points) to 38 s (bands at 295 k-points) on 16 vCPUs (AMD EPYC), summing to 59 s.", "BoltzTraP2, band interpolation and Boltzmann transport (10 atoms, 12 bands, 352 irreducible k-points): 9 s on 4 vCPUs (AMD EPYC).", "BoltzTraP2, band interpolation and search for valleys (10 atoms, 12 bands, 352 irreducible k-points): 5 s on 4 vCPUs (AMD EPYC).", "Together these used 17 vCPU-minutes."]}}